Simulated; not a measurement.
{"formula": "CsNbB2O6", "space_group": "Pmn2_1", "property": "the band gap in LAK, TASK, mTASK or HLE17, semilocal stand-ins for a hybrid", "method": {"name": "a meta-GGA made for gaps, starting from the crystal as relaxed in r²SCAN", "program": "VASP 6.6.1", "settings": {"functional": "TASK"}, "run_in": "TASK", "in_general": "Each meta-GGA is self-consistent on the ground state's structure and magnetic order, without spin–orbit coupling. Against measured gaps, our mean signed errors for s–p semiconductors and for insulators over 4.5 eV were: TASK +0.1 and −0.5 eV, mTASK +0.4 and +0.5, LAK −0.2 and −2.4, HLE17 −0.3 and −1.7, and r²SCAN −0.6 and −2.5. All were low for oxides with empty d shells, and TASK averaged −0.7 in oxides and fluorides. VASP gives the levels, and our own scripts find the band edges. Any check in GPAW calls Libxc through a wrapper of our own for LAK and HLE17, and makes some of its PAW files afresh."}, "structure": {"cell": {"a": 7.579, "b": 3.996, "c": 9.766}, "sites": [["Cs", "2a", 0, 0.0305, 0], ["Nb", "2a", 0, 0.3859, 0.3897], ["B", "4b", 0.1632, 0.5111, 0.678], ["O", "2a", 0, 0.5346, 0.7439], ["O", "2a", 0, 0.937, 0.3889], ["O", "4b", 0.1765, 0.4408, 0.5429], ["O", "4b", 0.191, 0.4346, 0.2551]], "relaxed_in": "r²SCAN", "starting_structure": "a measured one from the Crystallography Open Database"}, "values": {"band_gap_in_TASK_in_eV": 4.39, "excess_of_the_least_direct_gap_over_the_band_gap_in_TASK_in_eV": 0.13}, "notes_on_the_results": {"notes": ["Band gap in TASK, by VASP, on the structure that r²SCAN gave: 4.39 eV, indirect, from the zone-boundary point k = (0, 0.5, 0) to Γ. The least direct gap is 4.52 eV, at Γ. Here k is in the reciprocal axes of the conventional cell.", "Band gap in r²SCAN itself, by our DFT code in the ground state: 3.81 eV, indirect, from the zone-boundary point k = (0, 0.5, 0) to Γ."]}, "run_times": {"this_calculation": ["VASP, TASK ground state and band-edge search (20 atoms, 36 k-points): 5.2 min on 16 vCPUs (AMD EPYC)."]}}